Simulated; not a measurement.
{"formula": "Rb4KF6", "space_group": "R-3c", "property": "magnetic ground state among collinear orders", "method": {"name": "r²SCAN", "program": "dft", "known_error": "On oxides and halides that come out as metals without a U in our tests, it told rightly whether a magnet has a net moment or is an antiferromagnet in 25 of 44, and gave moments to 32 of 38 that have no magnetic order. Its competing phases and elements may have used any of our builds. Put on one zero, their energies agreed within 0.13 meV per atom in nine of ten, but about one magnetic run in fifty ended in another state."}, "notes": ["The moments are spins alone, and a site's is that within a sphere whose radius is about 0.4 of its atom's shortest bond.", "r²SCAN can give a metal moments that are too large, or that the real one lacks, and can choose the wrong order."], "caution": "Some of these results are doubtful; see the notes after them.", "values": {"magnetic_order": "ferromagnetic", "kind_of_order_is_decided_in_this_method": false, "net_moment_μB_per_formula_unit": 1.0, "magnetisation_T": 0.05, "site_moments_μB": {"F": 0.17}, "spin_polarisation_at_fermi_level_percent": -100, "whole_band_gap_of_the_insulating_spin_eV": 7.2, "list_of_orders": [{"order": "parallel spins", "energy_meV_per_magnetic_atom": 0}, {"order": "spins opposed in all of the F–F pairs at 3.43 Å and none at 3.52 Å", "energy_meV_per_magnetic_atom": 1.6}, {"order": "spins opposed in 1/3 of the F–F pairs at 3.43 Å and 1/3 at 3.52 Å", "energy_meV_per_magnetic_atom": 2.0}, {"order": "spins opposed in 2/3 of the F–F pairs at 3.43 Å and 1/3 at 3.52 Å", "energy_meV_per_magnetic_atom": 2.6}]}, "structure": {"cell": {"a": 10.797, "c": 13.74}, "sites": [["Rb", "6a", 0, 0, 0.25], ["Rb", "18e", 0.3736, 0, 0.25], ["K", "6b", 0, 0, 0], ["F", "36f", 0.0195, 0.1971, 0.3894]], "relaxed_in": "r²SCAN", "starting_structure": "a calculated one from the Alexandria database"}, "ground_state": {"method": "r²SCAN", "program": "dft", "energy_above_hull_meV_per_atom": 66}, "notes_on_the_results": {"notes": ["By their coarse meshes of k-points, the list's energies can be several meV off.", "The polarisation is averaged over about 0.1 eV, and is negative since it favours the minority spin.", "The magnetic order is undecided, since the lowest states are too close to rank with confidence. One of them has opposed spins and no net moment, and the values are for another.", "This is the lowest state found from 41 collinear starts. The list's distances and energies, per F, are from rougher runs with fewer k-points, on the structure relaxed from parallel spins. With the full k-points, and relaxed only where that promised a gain, the best other state lies 1.6 meV per F higher. The list leaves out further states, from +2.6 up.", "The ground state's Fermi level lies less than 0.1 eV below a gap of about 6.7 eV, with 2 holes between them for every 22 atoms. It is a half-metal, with its gap in the majority spin. The crystal's carriers and moments are those of holes in its anions' p bands. A functional without exact exchange spreads such holes too far, and so can a hybrid on the same symmetric structure. A real crystal would probably trap them, on single anions or in bonds between two, and not be a magnetic metal."]}}